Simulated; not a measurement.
{"formula": "C12H14N2O4S", "space_group": "Pc", "property": "spin–orbit splittings at the band edges", "method": {"name": "r²SCAN with spin–orbit coupling", "program": "dft", "known_error": "In our tests on 11 semiconductors with no atom heavier than tellurium, r²SCAN's split-off energies were typically 5% under the measured ones (in Carrier and Wei, arXiv:cond-mat/0403409), while its gaps are usually too narrow, and its spin splittings have had only one test against measurement (Sakano et al., arXiv:1205.3005)."}, "notes": ["The bands, and so the gap, were made self-consistent with spin–orbit coupling, with no atom moved.", "Coordinates of k are in the reciprocal axes of the conventional cell.", "The remaining notes are on the crystal's structure and ground state.", "In a crystal of molecules, the gap in r²SCAN+rVV10 was typically 35 to 45% narrower than by G₀W₀ in our tests."], "values": {"r²SCAN_gap_without_the_coupling_eV": 3.04, "r²SCAN_gap_with_the_coupling_eV": 3.04, "valence_top_at": "zone-boundary point k = (0.5, 0.5, 0)", "conduction_bottom_at": "Γ", "valence_spin_splitting_meV": 0, "valence_spin_splitting_coefficient_α_eV_Å": "under 0.05", "conduction_spin_splitting_meV": 0, "conduction_spin_splitting_coefficient_α_eV_Å": "under 0.05"}, "structure": {"cell": {"a": 9.617, "b": 4.675, "c": 14.451, "beta": 107.47}, "sites": [["C", "2a", 0, -0.0248, 0], ["C", "2a", 0.054, 0.2532, 0.151], ["C", "2a", 0.2511, 0.3859, 0.6879], ["C", "2a", 0.3264, 0.1638, 0.8563], ["C", "2a", 0.3351, 0.1837, 0.7618], ["C", "2a", 0.4122, 0.0284, 0.4223], ["C", "2a", 0.4327, 0.0031, 0.7346], ["C", "2a", 0.5104, 0.2033, 0.3943], ["C", "2a", 0.5184, 0.1886, 0.2991], ["C", "2a", 0.597, 0.4133, 0.5508], ["C", "2a", 0.8697, 0.1099, 0.9257], ["C", "2a", 0.9153, 0.3267, 0.8641], ["H", "2a", 0.0743, 0.1172, 0.4642], ["H", "2a", 0.1145, 0.4959, 0.7706], ["H", "2a", 0.1605, 0.3029, 0.0536], ["H", "2a", 0.2535, 0.2991, 0.881], ["H", "2a", 0.4021, 0.0404, 0.4948], ["H", "2a", 0.4386, 0.0151, 0.6611], ["H", "2a", 0.4877, 0.4677, 0.5532], ["H", "2a", 0.5917, 0.3331, 0.2782], ["H", "2a", 0.6334, 0.2134, 0.59], ["H", "2a", 0.6736, 0.4174, 0.0836], ["H", "2a", 0.7963, 0.2138, 0.9605], ["H", "2a", 0.8043, 0.0536, 0.378], ["H", "2a", 0.8479, 0.4299, 0.2556], ["H", "2a", 0.9628, 0.1943, 0.5387], ["O", "2a", 0.0408, 0.4095, 0.8797], ["O", "2a", 0.2776, 0.4157, 0.6099], ["O", "2a", 0.6015, 0.3908, 0.453], ["O", "2a", 0.8064, 0.4238, 0.7912], ["N", "2a", 0.0824, 0.182, 0.0699], ["N", "2a", 0.141, 0.4598, 0.2088], ["S", "2a", 0.9195, 0.0963, 0.1863]], "relaxed_in": "r²SCAN+rVV10", "starting_structure": "a measured one from the Crystallography Open Database"}, "ground_state": {"method": "r²SCAN+rVV10", "program": "dft", "energy_above_hull_meV_per_atom": 179, "magnetic_order": "none"}, "notes_on_the_results": {"notes": ["Without the coupling, neither edge is a threefold level that lies clear of the other bands, so no split-off energy is given.", "Spins at the valence edge: the band's two branches lie within 1 meV of each other. Near the zone-boundary point k = (0.5, 0.5, 0) they have no splitting that is linear in k, or one with a coefficient under 0.05 eV Å. The fit gives about 0.005, which is too small to be resolved here.", "Spins at the conduction edge: the band's two branches lie within 1 meV of each other. Near Γ they have no splitting that is linear in k, or one with a coefficient under 0.05 eV Å.", "The remaining notes are on the crystal's structure and ground state.", "Its volume ends 7% smaller than in the measured structure from which it began. The calculation leaves out thermal and zero-point expansion."]}, "run_times": {"this_property": ["r²SCAN single point, 2 runs (66 atoms): 11 s (18 k-points) and 48 s (60 k-points) on 16 vCPUs.", "r²SCAN single point with band energies, 2 runs (66 atoms, 18 k-points): 43 s (bands at 54 k-points) and 51 s (bands at 28 k-points) on 16 vCPUs (Intel Xeon).", "r²SCAN+SOC single point with band energies (66 atoms, 18 k-points, with a search for the band edges over many further k-points): 1.7 min on 16 vCPUs (AMD EPYC).", "Together these used 69 vCPU-minutes."]}}